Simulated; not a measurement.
{"formula": "CdGa2Te4", "space_group": "I-4", "property": "surface energy and band edges", "of": {"face": "(1 1 0)", "terminations": ["Te, with CdGa at 0.11 Å beneath it as cut", "Te, with Ga at 0.12 Å beneath it as cut"]}, "method": {"name": "r²SCAN+rVV10 on a slab", "program": "dft"}, "notes": ["The cut breaks 3.9 Ga–Te (2.63 to 2.64 Å) and 1.9 Cd–Te (2.82 Å) bonds per nm², for the two new faces together.", "The slab's two sides differ, so its energy and stress are their means, and any pair of numbers is in the order of the terminations.", "The slab is bare and stoichiometric. A learned potential (PET-OMat) chose its cut.", "The values leave out spin–orbit coupling.", "The remaining notes are on the crystal's structure and ground state.", "The gap in r²SCAN+rVV10 is typically 20 to 30% too narrow, by our tests.", "With spin–orbit coupling a gap in r²SCAN+rVV10 is usually too narrow, so it needn't be nearer the real one than the gap without."], "caution": "Some of these results are doubtful; see the notes after them.", "values": {"mean_surface_energy_J_per_m2": null, "ionisation_energy_eV": null, "electron_affinity_eV": null}, "structure": {"cell": {"a": 6.166, "c": 11.767}, "sites": [["Cd", "2a", 0, 0, 0], ["Ga", "2b", 0, 0, 0.5], ["Ga", "2c", 0, 0.5, 0.25], ["Te", "8g", 0.2238, 0.2481, 0.6386]], "relaxed_in": "r²SCAN+rVV10", "starting_structure": "a measured one from the Crystallography Open Database", "slab": {"atoms": 42, "thickness_A": 26.2, "surface_cell": {"a": 7.32, "b": 7.32, "gamma": 106.9}}}, "ground_state": {"method": "r²SCAN+rVV10", "program": "dft", "energy_above_hull_meV_per_atom": 0, "magnetic_order": "none"}, "notes_on_the_results": {"notes": ["As cut, the slab has an electric field inside, from a polar cut or from charge that passes between its sides, and it wasn't relaxed. Another termination of this face needn't have one. Such a field tilts a slab's levels, and makes its energy depend on its thickness. So its figures are unreliable, and none is given as a value."], "on_the_method": {"known_error": "None applies, since it gives no value."}}, "run_times": {"this_property": ["The learned potential PET-OMat, first guess at the structure, which DFT may not use (7 atoms): 7 s on 4 vCPUs (AMD EPYC).", "The learned potential PET-OMat, screening and relaxations of candidate slabs, 4 runs (at most 128 atoms): from 66 s (1 face) to 4.0 min (13 faces) on 16 vCPUs, summing to 8.0 min.", "r²SCAN+rVV10 single point, 26 runs: from 11 s (14 atoms, 40 k-points) to 3.1 min (56 atoms, 45 k-points, cell with vacuum) on 16 vCPUs (AMD EPYC), summing to 31 min.", "r²SCAN+rVV10 single point, 4 runs: from 10 s (7 atoms, 54 k-points) to 23 s (14 atoms, 45 k-points) on 4 vCPUs (AMD EPYC), summing to 62 s.", "r²SCAN+rVV10 single point, 2 runs (7 atoms): 40 s (64 k-points) and 2.1 min (960 k-points) on 4 vCPUs.", "r²SCAN+rVV10 relaxation in a fixed cell, 4 runs (cell with vacuum): from 81 s (56 atoms, 4 k-points, 9 steps) to 3.3 min (84 atoms, 4 k-points, 9 steps) on 16 vCPUs (AMD EPYC), summing to 8.4 min.", "r²SCAN+rVV10 single point with band energies, 2 runs (cell with vacuum): 3.6 min (56 atoms, 15 k-points, bands at 17 k-points) and 5.5 min (84 atoms, 6 k-points, bands at 14 k-points) on 16 vCPUs (AMD EPYC).", "r²SCAN+rVV10 single point with band energies, 2 runs (7 atoms, bands at 1 k-point): 6 s (32 k-points) and 8 s (4×4×4 k-mesh) on 4 vCPUs (AMD EPYC).", "HSE06 single point with band energies (7 atoms, 4×4×4 k-mesh, bands at 1 k-point): 20 s on 16 vCPUs (AMD EPYC 9R45).", "HSE06 single point, 2 runs (cell with vacuum): 3.7 min (56 atoms, 4 k-points) and 4.5 min (42 atoms, 6 k-points) on 16 vCPUs (AMD EPYC).", "Together these used 18 vCPU-hours.", "These runs were for 8 cuts of its faces together."]}}